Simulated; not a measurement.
{"material": "amorphous Si₃₅Ba₃₃Al₃₂ oxynitride with 24% N", "nominal_atomic_percent": {"Al": 13.63, "Ba": 14.05, "N": 13.78, "O": 43.63, "Si": 14.9}, "how_its_cells_were_made": "The learned potential PET-MAD-S 1.6 cooled 6 melts of about 101 atoms (starting temperature 3900 to 4400 K) at 87 to 96 K/ps, with its pressure corrected to DFT's, to 45% of their starting temperature, and then to 300 K in a few ps. VASP, in r²SCAN+rVV10 without spin, then relaxed each glass's atoms and volume at 0 K. Springs kept the hot anions from pairing. So fast a quench leaves more disorder than a real glass has, and the composition may really crystallise or unmix.", "cells": 6, "density": {"method": "The volume that VASP's r²SCAN+rVV10 gave after the learned potential's quench.", "known_error": "It was 4% from the measured density (root mean square) in 45 oxide glasses and dense films.", "g_per_cm3": 3.93}, "thermal_conductivity": {"method": "Calculated by the harmonic theory of Allen and Feldman, in r²SCAN+rVV10 without spin, by our plane-wave PAW DFT code. That relaxed each cell's atoms again at its volume, to 0.003 eV/Å, and found its force constants by perturbation theory, at 500 eV and Γ. They were interpolated to 4×4×4 wavevectors, with the long-ranged forces of the Born charges. A mode's diffusivity sums its couplings to the others by the heat flux, and we gave that sum's delta function a Gaussian's standard deviation of 1.2 to 1.3 meV, which is four spacings of the lower half of the modes. The modes have Bose–Einstein statistics, and the structure is frozen at every temperature. Anharmonicity, the long free paths of sound waves, any electrons' heat and a film's interfaces are left out.", "known_error": "It usually reads low, and it failed its check on films. For about 55 bulk oxide glasses at room temperature, it gave a median 0.8 of the measured value, and 0.65 to 1.1 for eight in ten. About a quarter of those were measured as diffusivities, which we multiplied by our own heat capacities. For 19 oxide and nitride films the median was 0.8 too, but that range was 0.5 to 1.6, and it predicted the changes between one laboratory's films no better than assuming none. In–Zn and In–Ga–Zn oxides read 0.45 to 0.75, and no oxide of Hf or Zr could be checked. Other temperatures are nearly unchecked, and the cold values can be much lower still, as Si₃N₄'s was at 100 K.", "numerical_tests": "In tests on three to fourteen oxide cells each, other k-points, a higher cutoff or HSE06 moved the value at 300 K by under 2%. Twice the atoms moved Al₂O₃'s by 2%, and SiO₂'s by −1 ± 8%. VASP's force constants, with our own sum, agreed within 3% in two cells.", "at_300_k_w_per_m_k": 0.618, "its_standard_error_over_the_cells": 0.02, "by_cell_at_300_k_w_per_m_k": {"1": 0.647, "2": 0.616, "3": 0.58, "4": 0.566, "5": 0.665, "6": 0.633}, "thermal_diffusivity_at_300_k_mm2_per_s": 0.334, "by_temperature_w_per_m_k": {"100 K": 0.319, "150 K": 0.434, "200 K": 0.516, "250 K": 0.575, "300 K": 0.618, "400 K": 0.675, "500 K": 0.708, "600 K": 0.729}}, "minimum_thermal_conductivity": {"method": "Cahill and Pohl's formula, for comparison, with the speeds of sound from Voigt's averages of VASP's r²SCAN+rVV10 elastic constants. For those a learned potential proposed how the ions follow a strain.", "known_error": "For about 75 oxides and nitrides, the value at 300 K was a median 1.0 times the measured one, and 0.7 to 1.6 for eight in ten. Such cells' Young's moduli average about a fifth under the measured ones, so the speeds are probably a tenth low.", "longitudinal_and_transverse_speeds_km_per_s": [5.15, 2.79], "at_300_k_w_per_m_k": 0.87, "at_high_temperature_w_per_m_k": 0.97}, "thermodynamics": {"method": "Our harmonic sums over the same r²SCAN+rVV10 modes of our DFT code, at constant volume.", "known_error": "They weren't checked against measurements. They leave out anharmonicity, expansion, the glass transition and the configurational entropy.", "heat_capacity_j_per_g_k": {"100 K": 0.202, "150 K": 0.29, "200 K": 0.363, "250 K": 0.422, "300 K": 0.47, "400 K": 0.538, "500 K": 0.582, "600 K": 0.61}, "vibrational_entropy_at_300_k_j_per_k_and_mole_of_atoms": 18.7, "zero_point_energy_mev_per_atom": 83.6}, "vibrations": {"method": "Our sums over the same harmonic r²SCAN+rVV10 modes and Allen–Feldman diffusivities of our DFT code, with the cells pooled. A participation ratio is 1 where all atoms share a mode's energy equally.", "known_error": "They weren't checked against measurements. In four cells of various glasses, VASP's wavenumbers agreed within about 5 cm⁻¹ (root mean square). So small a cell describes the lowest band poorly, and overstates a localised mode's participation ratio.", "columns": ["per cent of the modes", "their mean diffusivity in mm²/s", "per cent of the conductivity at 300 K", "their mean participation ratio at Γ", "per cent of the infrared intensity at Γ, by the Born charges of every cell"], "by_wavenumber_per_cm": {"0 to 100": [12.3, 0.428, 23.0, 0.13, 1.6], "100 to 200": [14.4, 0.396, 24.2, 0.36, 4.8], "200 to 300": [12.4, 0.39, 18.9, 0.42, 3.1], "300 to 400": [12.2, 0.345, 14.8, 0.39, 6.0], "400 to 500": [10.5, 0.28, 9.0, 0.39, 8.1], "500 to 600": [7.2, 0.201, 3.7, 0.29, 6.1], "600 to 700": [7.5, 0.181, 2.8, 0.26, 10.5], "700 to 800": [5.9, 0.127, 1.3, 0.18, 12.7], "800 to 900": [6.1, 0.125, 1.0, 0.11, 19.6], "900 to 1000": [6.2, 0.157, 1.0, 0.12, 14.6], "1000 to 1100": [3.9, 0.151, 0.5, 0.07, 9.7], "1100 to 1200": [1.2, 0.053, 0.0, 0.03, 2.9], "1200 to 1300": [0.1, 0.078, 0.0, 0.02, 0.3]}}, "dielectric_response": {"method": "Perturbation theory in r²SCAN+rVV10 by our DFT code, on a shifted 2×2×2 mesh, with the ions' part from the harmonic modes at Γ. One soft mode can dominate that part in a cell, so these are medians over every cell.", "known_error": "These weren't themselves checked against measurements. In 356 oxide cells both constants were a median 2% above those of a method in VASP, whose static constant erred by about 25% against measured oxides. That one was 1.6 to 1.8 times too high for five of nine films with much La or Zr, and only 0.4 to 0.6 of the four highest measured constants, those of Nb₂O₅, SrTa₂O₆, LaLuO₃ and a bismuth borate.", "electronic_dielectric_constant": 3.1, "static_dielectric_constant": 10.8, "mean_born_charges_e": {"Al": 2.52, "Ba": 2.65, "N": -2.24, "O": -1.95, "Si": 2.97}}, "run_times": ["r²SCAN+rVV10 relaxation, perturbation theory with a field and Allen–Feldman sums in our DFT code, 6 runs (99 to 103 atoms): 418 to 645 s each on 16 vCPUs (AMD EPYC)."]}